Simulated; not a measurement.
{"formula": "Mg8Pd2Pt", "space_group": "Immm", "property": "relaxed structure and formation energy", "method": {"name": "r²SCAN", "program": "dft", "known_error": "On alloys and other crystals with few anions or none in our tests, it missed measured formation enthalpies by 0.05 eV per atom and volumes by 1.5% on average. Its competing phases and elements may have used any of our builds. Put on one zero, their energies agreed within 0.13 meV per atom in nine of ten, but about one magnetic run in fifty ended in another state."}, "notes": ["A learned potential took the relaxation's first steps, and DFT finished it. No distortion of lower symmetry was looked for, except any that an order of spins or orbitals brings, so the crystal may be unstable against one.", "The values with spin–orbit coupling rest on a further run, with no atom moved. All the others leave it out.", "The hull is built from a list of measured and predicted phases of these elements, in the same method. Most of those were relaxed by a learned potential and then loosely by DFT, which in a few left the potential's cell as it was.", "In our tests the cohesive energies of 22 transition metals missed by 0.4 eV per atom on average, and a compound carries its elements' errors in proportion.", "The states at the Fermi level are averaged over about 0.1 eV.", "A label such as Mg1 counts that element's sites, in the structure's order.", "The formation energy is relative to hcp Mg, fcc Pd (ferromagnetic in r²SCAN, unlike the real metal; the moments lower that metal by about 10 meV per Pd atom) and fcc Pt.", "Our list of phases has no other structure of this formula, so none was compared."], "structure": {"cell": {"a": 4.401, "b": 7.249, "c": 12.588}, "sites": [["Mg", "4g", 0, 0.3053, 0], ["Mg", "4i", 0, 0, 0.1432], ["Mg", "8l", 0, 0.2208, 0.3442], ["Pd", "4j", 0.5, 0, 0.3081], ["Pt", "2b", 0, 0.5, 0.5]], "relaxed_in": "r²SCAN", "before_relaxation": {"source": "a calculated one from the Alexandria database", "space_group": "Immm", "cell": {"a": 4.396, "b": 7.325, "c": 12.706}, "sites": [["Mg", "4g", 0, 0.3048, 0], ["Mg", "4i", 0, 0, 0.1443], ["Mg", "8l", 0, 0.2201, 0.3445], ["Pd", "4j", 0.5, 0, 0.3076], ["Pt", "2b", 0, 0.5, 0.5]]}}, "values": {"formation_energy_eV_per_atom": -0.491, "energy_above_hull_meV_per_atom": 32, "cohesive_energy_eV_per_atom": 3.0, "band_gap_eV": 0.0, "states_at_fermi_level_per_eV_per_atom": 0.28, "unenhanced_sommerfeld_coefficient_mJ_per_K2_per_mol_of_atoms": 0.67, "density_g_per_cm3": 4.98, "volume_Å3_per_atom": 18.25, "magnetic_order": "none", "formation_energy_with_spin_orbit_eV_per_atom": -0.483, "band_gap_with_spin_orbit_eV": 0.0, "states_at_fermi_level_with_spin_orbit_per_eV_per_atom": 0.29, "dimensions_of_bonding": 3, "is_polar": false, "nearest_neighbours_Å": {"Mg–Pd": 2.76, "Mg–Pt": 2.82}, "neighbours": {"Mg1": "2 Pd at 2.80 Å, 7 Mg (1 at 2.82, 2 at 2.85 and 4 at 2.95 Å) and 2 Pt at 3.12 Å", "Mg2": "2 Pt at 2.84 Å, 8 Mg (2 at 2.85 and 6 at 2.99 Å) and 2 Pd at 3.02 Å [cuboctahedron]", "Mg3": "3 Pd (2 at 2.76 and 1 at 2.79 Å), 1 Pt at 2.82 Å and 8 Mg at 2.95 to 3.26 Å", "Pd": "10 Mg at 2.76 to 3.02 Å", "Pt": "12 Mg (4 at 2.82, 4 at 2.84 and 4 at 3.12 Å) [cuboctahedron]"}, "shortest_distances_of_other_pairs_Å": {"Pd–Pt": 3.88}, "lowest_mixture_of_other_formulas": [{"formula": "Mg5Pd2", "space_group": "P6_3/mmc", "share_of_atoms": 0.636, "formation_energy_eV_per_atom": -0.468, "structure_is_from": "the Materials Project"}, {"formula": "Mg3Pt", "space_group": "P6_3cm", "share_of_atoms": 0.364, "formation_energy_eV_per_atom": -0.62, "structure_is_from": "the Materials Project"}], "energy_above_that_mixture_meV_per_atom": 32}, "notes_on_the_results": {"notes": ["The relaxed crystal is itself among the listed phases, one from Alexandria.", "No moments survive from a start with parallel spins."]}, "run_times": {"relaxation_and_ground_state": ["The learned potential PET-MAD, first guess at the structure, which DFT may not use (11 atoms): 11 s on 4 vCPUs (Intel Xeon).", "r²SCAN single point, 4 runs (11 atoms): from 12 s (48 k-points, spin-polarised) to 25 s (480 k-points) on 4 vCPUs (AMD EPYC), summing to 71 s.", "r²SCAN relaxation, 2 runs (11 atoms, 6 steps): 6 s (192 k-points) and 19 s (480 k-points) on 16 vCPUs (AMD EPYC).", "r²SCAN single point with band energies (11 atoms, 240 k-points, bands at 193 k-points): 14 s on 16 vCPUs (AMD EPYC).", "r²SCAN single point with density of states (11 atoms, 135 k-points, 1,080-point k-mesh for the density of states): 12 s on 16 vCPUs (AMD EPYC).", "r²SCAN+SOC single point with density of states (11 atoms, 135 k-points, 1,080-point k-mesh for the density of states): 34 s on 16 vCPUs (AMD EPYC).", "Together these used 28 vCPU-minutes."]}}